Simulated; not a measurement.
{"formula": "Rb2Na3InBr6", "space_group": "C2/m", "property": "electric field gradients and quadrupole couplings", "method": {"name": "r²SCAN+rVV10", "program": "dft", "known_error": "In our tests on 74 crystals, 83 quadrupole couplings of various elements lay typically 10% from the measured ones, and within 25% four times in five, though small ones can be far off."}, "notes": ["The gradients are for atoms at rest. Vzz is the tensor's principal value of largest size. A coupling is the size of eQVzz/h, for the isotope's tabulated quadrupole moment Q (Stone, IAEA, INDC(NDS)-0833, 2021). A site's number counts its element's sites in the structure's order.", "Spin–orbit coupling is left out, which can move the gradients at and beside In. In our tests it moved some heavy elements' by next to nothing, and Bi's in Bi₂Se₃ by over half.", "The remaining notes are on the crystal's structure and ground state.", "The gap of a halide in r²SCAN+rVV10 is typically 25 to 35% too narrow, by our tests."], "caution": "Some of these results are doubtful; see the notes after them.", "structure": {"cell": {"a": 19.712, "b": 4.398, "c": 9.088, "beta": 106.18}, "sites": [["Rb", "4i", 0.3355, 0, 0.1735], ["Na", "2a", 0, 0, 0], ["Na", "4i", 0.3331, 0, 0.6687], ["In", "2c", 0, 0, 0.5], ["Br", "4i", 0.1583, 0, 0.1019], ["Br", "4i", 0.1729, 0, 0.5558], ["Br", "4i", 0.4899, 0, 0.7651]], "relaxed_in": "r²SCAN+rVV10", "starting_structure": "a calculated one from the Alexandria database"}, "values": {"sites": {"Rb": {"Vzz_1e21_V_per_m2": -3.17, "asymmetry": 0.15, "isotope": "87Rb", "quadrupole_coupling_size_MHz": 10.2, "highest_NQR_line_MHz": 5.14}, "Na1": {"Vzz_1e21_V_per_m2": 0.21, "asymmetry": 0.96, "isotope": "23Na", "quadrupole_coupling_size_MHz": 0.52, "highest_NQR_line_MHz": 0.297}, "Na2": {"Vzz_1e21_V_per_m2": 0.2, "asymmetry": 0.43, "isotope": "23Na", "quadrupole_coupling_size_MHz": 0.503, "highest_NQR_line_MHz": 0.259}, "In": {"Vzz_1e21_V_per_m2": -1.77, "asymmetry": 0.03, "isotope": "115In", "quadrupole_coupling_size_MHz": 33.1, "highest_NQR_line_MHz": 5.51}, "Br1": {"Vzz_1e21_V_per_m2": -0.6, "asymmetry": 0.77, "Vzz_axis": "at 50° to its shortest bond (to Na)", "isotope": "79Br", "quadrupole_coupling_size_MHz": 4.46, "highest_NQR_line_MHz": 2.44}, "Br2": {"Vzz_1e21_V_per_m2": 3.87, "asymmetry": 0.07, "Vzz_axis": "towards a neighbouring In", "isotope": "79Br", "quadrupole_coupling_size_MHz": 28.9, "highest_NQR_line_MHz": 14.4}, "Br3": {"Vzz_1e21_V_per_m2": -4.07, "asymmetry": 0.42, "Vzz_axis": "towards a neighbouring Na", "isotope": "79Br", "quadrupole_coupling_size_MHz": 30.4, "highest_NQR_line_MHz": 15.6}}}, "ground_state": {"method": "r²SCAN+rVV10", "program": "dft", "energy_above_hull_meV_per_atom": 39, "magnetic_order": "none"}, "notes_on_the_results": {"notes": ["By Löwdin's projections, Br1's p orbital along the axis of Vzz holds 1.92 electrons, and the two across it 1.92 each on average; Br2's p orbital along the axis of Vzz holds 1.85 electrons, and the two across it 1.92 each on average; Br3's p orbital along the axis of Vzz holds 1.92 electrons, and the two across it 1.85 each on average. These counts move charge from anions to cations, so they compare only between sites with like neighbours, and to about 0.03 electron. In our tests an imbalance of under 0.2 electron followed the gradient poorly.", "Where the asymmetry is near 1, Vzz's sign and axis say little."]}, "run_times": {"this_property": ["r²SCAN+rVV10 single point with electric field gradients (12 atoms, 108 k-points): 10 s on 16 vCPUs (Intel Xeon).", "r²SCAN+rVV10 single point (12 atoms, 108 k-points): 13 s on 16 vCPUs (Intel Xeon).", "Together these used 6.1 vCPU-minutes."]}}